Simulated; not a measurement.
{"formula": "NaUO3", "space_group": "Pnma", "property": "electric field gradients and quadrupole couplings", "method": {"name": "r²SCAN+U (U = 1 eV on uranium)", "program": "dft", "known_error": "In our tests on 74 crystals, none a known magnet or with a U, 83 quadrupole couplings lay typically 10% from the measured ones, but small ones can be far off, and in four salts with nearly degenerate d orbitals Fe's Mössbauer splittings were mostly 1.6 to 3 times too large."}, "notes": ["The gradients are for atoms at rest. Vzz is the tensor's principal value of largest size. A coupling is the size of eQVzz/h, for the isotope's tabulated quadrupole moment Q (Stone, IAEA, INDC(NDS)-0833, 2021). A site's number counts its element's sites in the structure's order.", "Spin–orbit coupling is left out, which can move the gradients at and beside U. In our tests it moved some heavy elements' by next to nothing, and Bi's in Bi₂Se₃ by over half.", "The gradients are those of the magnetic state, whose order, uneven filling of the orbitals or slight distortion can give a site a gradient or an asymmetry that the structure's symmetry forbids. Where it makes a site's atoms differ, the largest is given. An NQR line leaves out the hyperfine field of that order, which would split it.", "The remaining notes are on the crystal's structure and ground state.", "The ground state's moments on uranium are the spins alone, without the orbital moments that spin–orbit coupling brings. The real moments on uranium, and their order, may be quite different, or they may vanish.", "In our tests on UO₂, CeO₂ and CeF₃, the gap in r²SCAN+U was about 1 to 3 eV too narrow (against the measured gaps in Chen and Kaltsoyannis, J. Phys. Chem. C 126, 11426, 2022; Lukens et al., Chemical Science, 2023; and Itoh et al., Journal of Luminescence, 2009).", "With spin–orbit coupling a gap in r²SCAN+U is usually too narrow, so it needn't be nearer the real one than the gap without.", "r²SCAN+U can choose the wrong magnetic order, or give one to a crystal that really has none."], "caution": "The crystal's structure or ground state is in some doubt; see the notes after the results.", "structure": {"cell": {"a": 5.914, "b": 8.281, "c": 5.765}, "sites": [["Na", "4c", 0.0353, 0.25, 0.4933], ["U", "4a", 0, 0, 0], ["O", "4c", 0.4641, 0.25, 0.5998], ["O", "8d", 0.1986, 0.5522, 0.6958]], "relaxed_in": "r²SCAN+U (U = 1 eV on uranium)", "starting_structure": "a measured one from the Crystallography Open Database"}, "values": {"sites": {"Na": {"Vzz_1e21_V_per_m2": -0.72, "asymmetry": 0.27, "Vzz_axis": "at 45° to its shortest bond (to O)", "isotope": "23Na", "quadrupole_coupling_size_MHz": 1.81, "highest_NQR_line_MHz": 0.918}, "U": {"Vzz_1e21_V_per_m2": null}, "O1": {"Vzz_1e21_V_per_m2": 1.25, "asymmetry": 0.1, "isotope": "17O", "quadrupole_coupling_size_MHz": 0.774, "highest_NQR_line_MHz": 0.232}, "O2": {"Vzz_1e21_V_per_m2": 1.25, "asymmetry": 0.27, "isotope": "17O", "quadrupole_coupling_size_MHz": 0.774, "highest_NQR_line_MHz": 0.229}}}, "ground_state": {"method": "r²SCAN+U", "program": "dft", "energy_above_hull_meV_per_atom": 0, "magnetic_order": "antiferromagnetic"}, "notes_on_the_results": {"notes": ["In 10²¹ V/m², Vzz comes out as +10.1 (asymmetry 0.38) at U. That isn't given as a value, since the f shell may be partly filled, and this calculation can't be relied on for which of its orbitals are filled.", "The remaining notes are on the crystal's structure and ground state.", "The electrons with a U may settle in several states, and this is the lowest that a search found in this cell."]}, "run_times": {"this_property": ["r²SCAN+U single point with electric field gradients (20 atoms, 150 k-points, spin-polarised): 55 s on 16 vCPUs (AMD EPYC)."]}}